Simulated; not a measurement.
{"formula": "SiPN3", "space_group": "P2_1", "property": "lattice thermal conductivity", "of": {"temperature_K": 300}, "method": {"name": "the phonons' Boltzmann equation with three-phonon, four-phonon and isotope scattering, and wave-like tunnelling between branches, on forces from r²SCAN", "program": "The DFT code, phono3py 4.13 and FourPhonon 1.3, with our own scripts for the force constants", "known_error": "In our test of r²SCAN near 300 K on 44 crystals that are bonded in three dimensions, it lay typically 13% above single crystals' measured values and 50% above polycrystals', and one in ten was off by a factor of 2."}, "notes": ["The conductivity is a mean over directions, for the perfect lattice as it is at 0 K, whether or not that survives to this temperature.", "The force constants were fitted to the forces in 142 randomly displaced supercells, with Born charges found by perturbation theory with r²SCAN.", "The strongest bonds set the cubic forces' share, which says little of a loosely held atom.", "The carriers' medians are weighted by the heat that each mode carries, and that of the free path needn't be the product of the other two. These medians follow whichever modes still carry the heat, so more scattering can raise them.", "Branches are counted from the lowest at each wavevector.", "The phonons' mesh has 891 wavevectors, and a listed mode's share of the heat is that of all its equivalent wavevectors together. The modes nearest Γ also stand for the longer waves that the mesh misses, so their shares, and those of the lowest frequencies, depend on the mesh.", "The grains' walls are taken to scatter every phonon. The values by axis within one grain include tunnelling.", "The crystal is taken as perfectly ordered, and any mixing of its elements on one kind of site, as in a solid solution, would usually lower the conductivity, and greatly if their masses differ widely.", "An element's sites are numbered in the order in which the structure lists them.", "Wavevectors q are in the reciprocal axes of the conventional cell.", "The remaining notes are on the crystal's structure and ground state.", "The gap in r²SCAN is typically 20 to 30% too narrow, by our tests."], "structure": {"cell": {"a": 5.252, "b": 4.674, "c": 5.253, "beta": 119.66}, "sites": [["Si", "2a", 0.1746, 0, 0.1754], ["P", "2a", 0.4921, 0.4924, 0.1643], ["N", "2a", 0.1667, 0.3537, 0.0698], ["N", "2a", 0.273, 0.9318, 0.5176], ["N", "2a", 0.4145, 0.8385, 0.0685]], "relaxed_in": "r²SCAN", "starting_structure": "a calculated one from the Materials Project"}, "values": {"conductivity_W_per_m_K": 110, "conductivity_by_axis_W_per_m_K": {"a": 110, "b": 120, "c": 110}, "principal_conductivities_W_per_m_K": [110, 110, 120], "isotopically_pure_conductivity_W_per_m_K": 110, "conductivity_in_100_nm_grains_W_per_m_K": 36, "conductivity_by_axis_within_one_100_nm_grain_W_per_m_K": {"a": 33, "b": 35, "c": 39}, "frequency_below_which_heat_is_carried_in_100_nm_grains_cm-1": {"50%": 196, "90%": 383}, "percent_of_heat_by_the_lowest_three_branches_in_100_nm_grains": 65, "lattice_thermal_diffusivity_mm2_per_s": 58, "isochoric_heat_capacity_MJ_per_m3_K": 1.96, "heat_carriers": {"median_free_path_nm": 270, "median_speed_km_per_s": 5.9, "median_lifetime_ps": 45, "percent_of_heat_capacity_that_carries_half_the_heat": 1.4}, "frequency_below_which_heat_is_carried_cm-1": {"50%": 119, "90%": 277}, "percent_of_heat_by_frequency_cm-1": {"0 to 50": 7, "50 to 100": 29, "100 to 150": 25, "150 to 200": 18, "200 to 250": 8, "250 to 300": 5, "300 to 350": 3, "over 350": 5}, "percent_of_heat_by_branch": {"1": 30, "2": 37, "3": 19, "4": 3, "5": 2, "6": 2, "7 to 30": 7}, "modes_that_carry_the_most_heat": [{"branch": 2, "at": "q = (0, 1/11, 1/9)", "equivalent_wavevectors": 4, "frequency_cm-1": 74, "speed_km_per_s": 7.5, "lifetime_ps": 180, "percent_of_heat": 2.3}, {"branch": 3, "at": "q = (0, 1/11, 0)", "equivalent_wavevectors": 2, "frequency_cm-1": 73, "speed_km_per_s": 11, "lifetime_ps": 160, "percent_of_heat": 2.3}, {"branch": 2, "at": "q = (1/9, 0, 0)", "equivalent_wavevectors": 2, "frequency_cm-1": 53, "speed_km_per_s": 6.7, "lifetime_ps": 340, "percent_of_heat": 2.1}, {"branch": 2, "at": "q = (0, 1/11, 0)", "equivalent_wavevectors": 2, "frequency_cm-1": 45, "speed_km_per_s": 6.3, "lifetime_ps": 430, "percent_of_heat": 2.0}, {"branch": 2, "at": "q = (1/9, 0, −1/9)", "equivalent_wavevectors": 2, "frequency_cm-1": 55, "speed_km_per_s": 6.8, "lifetime_ps": 270, "percent_of_heat": 1.8}, {"branch": 1, "at": "q = (1/9, 0, 0)", "equivalent_wavevectors": 2, "frequency_cm-1": 50, "speed_km_per_s": 6.1, "lifetime_ps": 320, "percent_of_heat": 1.7}, {"branch": 1, "at": "q = (1/9, 0, −1/9)", "equivalent_wavevectors": 2, "frequency_cm-1": 50, "speed_km_per_s": 6.2, "lifetime_ps": 310, "percent_of_heat": 1.7}, {"branch": 2, "at": "q = (1/9, 1/11, 0)", "equivalent_wavevectors": 4, "frequency_cm-1": 71, "speed_km_per_s": 6.5, "lifetime_ps": 160, "percent_of_heat": 1.6}], "heat_capacity_weighted_anharmonic_linewidth_percent_of_frequency": 0.33, "cubic_forces_at_classical_thermal_displacements_percent_of_harmonic": 11, "four_phonon_percent_of_heat_carrying_phonons_scattering": 4, "tunnelling_percent_of_conductivity": 0}, "ground_state": {"method": "r²SCAN", "program": "dft", "energy_above_hull_meV_per_atom": 10, "magnetic_order": "none"}, "notes_on_the_results": {"notes": ["The direction of the lowest principal value lies 19° from the normal to a and b.", "The conductivity would be 5% higher without four-phonon scattering, and 1% lower in the relaxation-time approximation.", "Our own correction for the longest sound waves, which phono3py's mesh samples poorly, gives 14% of the conductivity.", "By the fitted force constants, the lowest optical mode at Γ is 240 cm⁻¹, with 69% of its kinetic energy on N (51% on N2 and 12% on N1), 16% on P and 14% on Si; and the lowest mode of the waves that double the cell, at q = (0, 0, 1/2), is 90 cm⁻¹, moving the atoms mostly along a, with 46% of its kinetic energy on N (23% on N3 and 20% on N1), 28% on P and 25% on Si. A mode can be low because its atoms are heavy, so these shares needn't show which atom is held most loosely.", "A separate calculation of its harmonic spectrum, by frozen waves, found no imaginary mode at its own wavevectors."]}, "run_times": {"this_property": ["Drawing of randomly displaced supercells: 2 s on 4 vCPUs (Intel Xeon).", "r²SCAN single point, 14 runs (50 atoms): from 7 s (12 k-points) to 10 s (16 k-points) on 16 vCPUs (AMD EPYC), summing to 1.9 min.", "r²SCAN single point, 132 runs: from 5 s (30 atoms, 2×2×2 k-mesh) to 17 s (50 atoms, 9 k-points) on 4 vCPUs (AMD EPYC), summing to 24 min.", "r²SCAN DFPT permittivity and Born charges with their ground state (10 atoms, 96 k-points, further k-points of its own for the field's response): 10 s on 16 vCPUs (AMD EPYC).", "phono3py and FourPhonon, phonon Boltzmann transport with three-phonon scattering and randomly sampled four-phonon processes, after a fit of force constants to given forces (10 atoms, 891 three-phonon q-points): 6.0 min on 16 vCPUs (AMD EPYC).", "Together these used 3.8 vCPU-hours."]}}